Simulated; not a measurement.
{"formula": "Ti4In3", "space_group": "P6_3/m", "property": "relaxed structure and formation energy", "method": {"name": "r²SCAN", "program": "dft", "known_error": "On alloys and other crystals with few anions or none in our tests, it missed measured formation enthalpies by 0.05 eV per atom and volumes by 1.5% on average. Its competing phases and elements may have used any of our builds. Put on one zero, their energies agreed within 0.13 meV per atom in nine of ten, but about one magnetic run in fifty ended in another state."}, "notes": ["A learned potential took the relaxation's first steps, and DFT finished it. No distortion of lower symmetry was looked for, except any that an order of spins or orbitals brings, so the crystal may be unstable against one.", "The hull is built from a list of measured and predicted phases of these elements, in the same method. Most of those were relaxed by a learned potential and then loosely by DFT, which in a few left the potential's cell as it was.", "In our tests the cohesive energies of 22 transition metals missed by 0.4 eV per atom on average, and a compound carries its elements' errors in proportion.", "The states at the Fermi level are averaged over about 0.1 eV.", "A label such as Ti1 counts that element's sites, in the structure's order.", "The formation energy is relative to ω-Ti (lower in r²SCAN than its usual form) and tetragonal In.", "Our list of phases has no other structure of this formula, so none was compared.", "r²SCAN can give a metal moments that are too large, or that the real one lacks, and can choose the wrong order."], "caution": "Some of these results are doubtful; see the notes after them.", "structure": {"cell": {"a": 8.029, "c": 4.823}, "sites": [["Ti", "2c", "1/3", "2/3", 0.25], ["Ti", "6h", 0.0243, 0.2209, 0.25], ["In", "6h", 0.4584, 0.3745, 0.25]], "relaxed_in": "r²SCAN", "before_relaxation": {"source": "a calculated one from the Open Quantum Materials Database", "space_group": "P6_3/m", "cell": {"a": 7.997, "c": 4.798}, "sites": [["Ti", "2c", "1/3", "2/3", 0.25], ["Ti", "6h", 0.0261, 0.2212, 0.25], ["In", "6h", 0.4582, 0.3734, 0.25]]}}, "values": {"formation_energy_eV_per_atom": -0.161, "energy_above_hull_meV_per_atom": 87, "cohesive_energy_eV_per_atom": 3.87, "band_gap_eV": 0.0, "states_at_fermi_level_per_eV_per_atom": 0.45, "unenhanced_sommerfeld_coefficient_mJ_per_K2_per_mol_of_atoms": 1.05, "density_g_per_cm3": 6.61, "volume_Å3_per_atom": 19.23, "magnetic_order": "antiferromagnetic", "kind_of_order_is_decided_in_this_method": true, "net_moment_μB_per_formula_unit": 0.0, "dimensions_of_bonding": 3, "is_polar": false, "nearest_neighbours_Å": {"Ti–In": 2.82}, "neighbours": {"Ti1": "9 In (3 at 2.98 and 6 at 3.04 Å) and 3 Ti at 3.18 Å [anticuboctahedron]", "Ti2": "5 In at 2.82 to 3.10 Å and 7 Ti (2 at 2.92, 4 at 2.94 and 1 at 3.18 Å) [anticuboctahedron]", "In": "8 Ti at 2.82 to 3.10 Å and 4 In (2 at 3.00 and 2 at 3.22 Å) [anticuboctahedron]"}, "lowest_mixture_of_other_formulas": [{"formula": "TiIn", "space_group": "P4/mmm", "share_of_atoms": 0.571, "formation_energy_eV_per_atom": -0.263, "structure_is_from": "the Materials Project"}, {"formula": "Ti2In", "space_group": "I4/mmm", "share_of_atoms": 0.429, "formation_energy_eV_per_atom": -0.227, "structure_is_from": "OQMD"}], "energy_above_that_mixture_meV_per_atom": 87}, "notes_on_the_results": {"notes": ["In its magnetic order, a distortion strains the crystal by up to 0.7% and shifts atoms by up to 0.05 Å, which is averaged out in the structure that is given."]}, "run_times": {"relaxation_and_ground_state": ["The learned potential PET-MAD, first guess at the structure, which DFT may not use (14 atoms): 12 s on 4 vCPUs (AMD EPYC).", "r²SCAN single point, 7 runs (14 atoms, spin-polarised): from 45 s (45 k-points) to 18 min (200 k-points, light settings) on 4 vCPUs, summing to 40 min.", "r²SCAN single point, 13 runs (spin-polarised, light settings): from 74 s (14 atoms, 200 k-points) to 14 min (28 atoms, 144 k-points) on 16 vCPUs, summing to 59 min.", "r²SCAN relaxation (14 atoms, 200 k-points, spin-polarised, 8 steps): 57 s on 4 vCPUs (AMD EPYC 9R45).", "r²SCAN relaxation (28 atoms, 72 k-points, spin-polarised, 5 steps): 42 s on 16 vCPUs (AMD EPYC).", "r²SCAN single point, 9 runs (14 atoms): from 11 s (200 k-points, light settings) to 2.7 min (200 k-points, spin-polarised, light settings) on 4 vCPUs, summing to 8.2 min.", "r²SCAN single point, 5 runs (spin-polarised, light settings): from 22 s (14 atoms, 200 k-points) to 2.5 min (28 atoms, 144 k-points) on 16 vCPUs, summing to 4.5 min.", "r²SCAN single point (28 atoms, 180 k-points, spin-polarised): 5 s on one H100 GPU.", "r²SCAN single point, with its SCF unconverged (14 atoms, 200 k-points, spin-polarised, light settings): 25 min on 4 vCPUs (Intel Xeon).", "r²SCAN single point with band energies (28 atoms, 180 k-points, bands at 149 k-points, spin-polarised): 2.0 min on 16 vCPUs (AMD EPYC).", "Together these used 23 vCPU-hours and 5 s of an H100."]}}